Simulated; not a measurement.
{"title": "Dissociative adsorption, on a free monolayer of h-BN: WF₆ dissociates at its bond to F", "sort": "dissociative adsorption", "process": "Steps of this sort occur in chemical vapour and atomic layer deposition. These molecules and this surface are one of many combinations that were calculated for comparison, and need not be a working process.", "equation": "WF₆ → WF₅* + F*", "notation": "A star marks what is bound to the surface.", "surface": "a free monolayer of h-BN", "molecules": ["WF₆, tungsten hexafluoride"], "series": [{"series": "on several surfaces: WF₆ dissociates at its bond to F", "what_changes": "the surface", "here": "a free monolayer of h-BN"}], "method": {"slab": "The sheet has the bulk crystal's lattice, and one atom is held so that it can't drift. The cell has r²SCAN+rVV10's own lattice constants. For this record DFT relaxed all but the 1 held atoms of the slab's 50 (B₂₅N₂₅), in a periodic cell of 12.50 by 12.50 Å at 120° (1.35 nm²) that is 17.5 Å high. Any DFT that went into making the slab beforehand, as for its lattice constants, was done in our DFT code, another plane-wave PAW code.", "dft": "Plane-wave PAW DFT in VASP 6.6.1, with a cutoff of 500 eV, the Γ point alone, Gaussian smearing of 0.01 eV and a dipole correction. Each gas is one molecule in a box, at the same cutoff. The PAW datasets are VASP's B_GW, F_GW_new, N_GW_new and W_sv_GW, whose projectors are applied in real space on slabs. Structures were converged on r²SCAN+rVV10's own forces, to 0.03 eV/Å unless a doubt says otherwise, by our optimiser, in which a learned potential only chooses the next point. Each energy is then a single point from a fresh start, with its total moment held at a whole number. Where a closed shell on a slab had orbitals that polarise easily, or a narrow gap, a start with opposed moments was tried too, and a triplet if that won, if the gap was narrow or, in r²SCAN+rVV10, if one atom had filled and empty levels close together. A molecule with a small gap was tried at other total moments. Other methods began from r²SCAN+rVV10's moments, and on a slab kept an open shell's total. The lowest state is given, and that search can miss a lower one. The values in HSE06-D3(BJ), rev-vdW-DF2 and RPBE are such single points on r²SCAN+rVV10's structures, and not those methods' own minima or saddles. RPBE has no dispersion term, so can put a state that dispersion binds, as it does a large adsorbed molecule, far too high. Short launches in RPBE start each run, seed its spins, and print the charges of r²SCAN+rVV10's orbitals, which they then hold still. Their energies and forces, of which VASP can warn, aren't used.", "search": "Paths were searched with the potential PET-MAD (PET-MAD-S 1.6, learned from r²SCAN without spin), with D3(BJ) added. From 6 choices of reacting atoms it relaxed 204 poses with the bonds half made, tried to climb from 22 of them to saddles, and drove the bonds from 20 other starts, and found 31 paths, repeats included. The choices were of these sorts: with the molecule's W brought to an N atom bonded to three B, and its F to a B atom bonded to three N, across the bond between those; with the molecule's W brought to an N atom bonded to three B, and its F to a B atom bonded to three N. A second learned potential made 131 further searches for saddles and relaxed 200 poses of the adsorbed gas. The path that is given began as the second potential's proposal. 3 of the lowest paths were then tried in DFT. The record gives one that runs downhill from the gas if there is one, and otherwise the lowest, preferring those without side reactions. Each saddle has a negative curvature in DFT, and was followed down on both sides. A lower path, or another reaction altogether, may exist. Any barrier between the gas and the path's start wasn't searched for in DFT.", "zero_point_terms": "They are harmonic, from the vibrations of 14 atoms at and around the reacting bonds, with all the others held. Each is for r²SCAN+rVV10's own states, and needn't suit a method whose value is between others. DFT's are from central differences of 0.03 Å, which soften the turning of an X–H, so that a free H₂'s or HF's reads up to about 200i cm⁻¹. "}, "known_errors": ["This sort of step missed our check against measurements. Against 2 measured activation energies of water's and methanol's sticking on Si(001), with zero-point terms added, r²SCAN+rVV10 was off by 0.45 eV on average (123% of their mean size), and too low in each. On the same structures the error was 0.27 eV (74%) in HSE06-D3(BJ), 0.33 eV (92%) in rev-vdW-DF2, 0.15 eV (40%) in RPBE. An apparent activation energy of sticking is only a rough measure of the saddle's energy from the gas. No precursor was checked. These checks, and any counts of repeated searches, are from calculations in our DFT code, another code. On our DFT code's structures for 81 cases, VASP's barriers and energies differed from that code's by a mean 0.016 eV in r²SCAN+rVV10 (1.4% of their mean size), by 0.009 eV or less in HSE06-D3(BJ) and RPBE (under 1%), and by 0.031 eV in rev-vdW-DF2 (3%). In the 38 quickest of 64 cases that were repeated whole, r²SCAN+rVV10's values differed by a median 0.013 eV (1%). But three of those searches ended with another path or site, and had values up to fourfold, or 1.5 eV, apart.", "In 97 random steps of this kind, searched with one potential, a second search with twice the tries found a path more than 0.1 eV lower, or one with no barrier, in 16, where barriers averaged 0.9 eV. Three slower ones hadn't ended, and neither search can find a mechanism that wasn't among its routes.", "In our DFT code, a finer k-mesh moved barriers and reaction energies by under 0.01 eV on average (under 1%), and by 0.17 eV at most.", "Energies are electronic ones, extrapolated to no smearing, with no zero-point, thermal or entropy terms and no spin–orbit coupling. They hold for this slab and coverage, and the slab's size wasn't varied for this case."], "reacting_bonds": {"site_and_mechanism": "with the molecule's W brought to an N atom bonded to three B, and its F to a B atom bonded to three N", "bonds_to_form": ["W51–N27", "F52–B8"], "bonds_to_break": ["W51–F52"]}, "outcome": "One saddle was found on the path.", "values": [{"quantity": "barrier", "definition": "The energy of the saddle less that of intermediate 1.", "eV": {"r²SCAN+rVV10": 2.86, "HSE06-D3(BJ)": 3.07, "rev-vdW-DF2": 2.74, "RPBE": 3.33}, "agreement": "The slab's 3 methods with dispersion span 0.33 eV, or 12% of r²SCAN+rVV10's value.", "zero_point_term_to_add_eV": {"r²SCAN+rVV10": -0.04}}, {"quantity": "saddle's energy from the gas", "definition": "The energy of the saddle less that of the reactants apart. It's negative where the saddle lies below the gas's level.", "eV": {"r²SCAN+rVV10": 2.59, "HSE06-D3(BJ)": 2.78, "rev-vdW-DF2": 2.53, "RPBE": 3.54}, "agreement": "The slab's 3 methods with dispersion agree on the sign, and span 0.25 eV, or 10% of r²SCAN+rVV10's value. RPBE, without dispersion, has the same sign as r²SCAN+rVV10.", "zero_point_term_to_add_eV": {"r²SCAN+rVV10": -0.03}}, {"quantity": "reverse barrier", "definition": "The energy of the saddle less that of the path's end.", "eV": {"r²SCAN+rVV10": 0.01, "HSE06-D3(BJ)": 0.03, "rev-vdW-DF2": 0.02, "RPBE": 0.05}, "agreement": "The slab's 3 methods with dispersion span 0.02 eV.", "zero_point_term_to_add_eV": {"r²SCAN+rVV10": 0.0}}, {"quantity": "largest rise", "definition": "Each method's own largest rise from one state to a later one, between the reactants and the products, among the states that it calculated. In r²SCAN+rVV10 it's from intermediate 1 to the saddle.", "eV": {"r²SCAN+rVV10": 2.86, "HSE06-D3(BJ)": 3.07, "rev-vdW-DF2": 2.74, "RPBE": 3.54}, "agreement": "The slab's 3 methods with dispersion span 0.33 eV, or 12% of r²SCAN+rVV10's value.", "zero_point_term_to_add_eV": {"r²SCAN+rVV10": -0.04}}, {"quantity": "adsorption energy", "definition": "The energy of intermediate 1 less that of the reactants apart. It's negative where the gas binds, before it reacts. Places near the reacting sites were searched, and DFT also began from the lowest pose of a separate search over the whole face.", "eV": {"r²SCAN+rVV10": -0.27, "HSE06-D3(BJ)": -0.28, "rev-vdW-DF2": -0.21, "RPBE": 0.21}, "agreement": "The slab's 3 methods with dispersion agree on the sign, and span 0.07 eV, or 26% of r²SCAN+rVV10's value. RPBE, without dispersion, has the opposite sign to r²SCAN+rVV10.", "zero_point_term_to_add_eV": {"r²SCAN+rVV10": 0.01}}, {"quantity": "reaction energy", "definition": "The energy of the path's end less that of the reactants apart. It's negative where the step releases energy. The product is the minimum in which this path ends, and may not be the lowest.", "eV": {"r²SCAN+rVV10": 2.58, "HSE06-D3(BJ)": 2.75, "rev-vdW-DF2": 2.51, "RPBE": 3.49}, "agreement": "The slab's 3 methods with dispersion agree on the sign, and span 0.24 eV, or 9% of r²SCAN+rVV10's value. RPBE, without dispersion, has the same sign as r²SCAN+rVV10.", "zero_point_term_to_add_eV": {"r²SCAN+rVV10": -0.03}}], "rate_constants": {"about": "log₁₀ of rates in s⁻¹ over one saddle at one site, by harmonic transition-state theory. Each takes its method's energies, and r²SCAN+rVV10's quantum vibrations of the atoms that the zero-point terms cover, with those under 50 cm⁻¹ raised to that. The spread is that of the methods with dispersion. It isn't the whole error, since tunnelling, other paths, anharmonic motion and the other atoms' entropy are left out. None is given where a barrier is too low for the theory, or from a molecule that the method binds by under 3kT. They haven't been checked against measurements, and aren't rates of growth or etching.", "tables": [{"of": "From the gas over the saddle. It's for a free site and an ideal gas at 1 Torr, and holds while adsorbed molecules mostly desorb again. None is given where they would mostly fill the site.", "rates": [{"celsius": 100, "log10_per_second": {"r²SCAN+rVV10": -34.4, "HSE06-D3(BJ)": -36.9, "rev-vdW-DF2": -33.6, "RPBE": -47.2}, "spread_in_decades": 3.3}, {"celsius": 200, "log10_per_second": {"r²SCAN+rVV10": -26.9, "HSE06-D3(BJ)": -28.9, "rev-vdW-DF2": -26.3, "RPBE": -37.0}, "spread_in_decades": 2.6}, {"celsius": 300, "log10_per_second": {"r²SCAN+rVV10": -22.0, "HSE06-D3(BJ)": -23.7, "rev-vdW-DF2": -21.5, "RPBE": -30.4}, "spread_in_decades": 2.2}, {"celsius": 400, "log10_per_second": {"r²SCAN+rVV10": -18.5, "HSE06-D3(BJ)": -19.9, "rev-vdW-DF2": -18.1, "RPBE": -25.6}, "spread_in_decades": 1.8}]}, {"of": "From intermediate 1 over the saddle. The molecule can desorb instead, so this doesn't rank gases by how readily they react.", "rates": [{"celsius": 100, "log10_per_second": {"r²SCAN+rVV10": -26.6, "HSE06-D3(BJ)": -29.4, "rev-vdW-DF2": -25.0, "RPBE": null}, "spread_in_decades": 4.4}, {"celsius": 200, "log10_per_second": {"r²SCAN+rVV10": -18.6, "HSE06-D3(BJ)": -20.8, "rev-vdW-DF2": -17.3, "RPBE": null}, "spread_in_decades": 3.5}, {"celsius": 300, "log10_per_second": {"r²SCAN+rVV10": -13.3, "HSE06-D3(BJ)": -15.2, "rev-vdW-DF2": -12.3, "RPBE": null}, "spread_in_decades": 2.9}, {"celsius": 400, "log10_per_second": {"r²SCAN+rVV10": -9.7, "HSE06-D3(BJ)": -11.2, "rev-vdW-DF2": -8.8, "RPBE": null}, "spread_in_decades": 2.4}]}, {"of": "Backwards from the path's end over the saddle.", "rates": [{"celsius": 100, "log10_per_second": {"r²SCAN+rVV10": null, "HSE06-D3(BJ)": 11.6, "rev-vdW-DF2": null, "RPBE": 11.4}}, {"celsius": 200, "log10_per_second": {"r²SCAN+rVV10": null, "HSE06-D3(BJ)": 11.7, "rev-vdW-DF2": null, "RPBE": 11.6}}, {"celsius": 300, "log10_per_second": {"r²SCAN+rVV10": null, "HSE06-D3(BJ)": 11.8, "rev-vdW-DF2": null, "RPBE": 11.7}}, {"celsius": 400, "log10_per_second": {"r²SCAN+rVV10": null, "HSE06-D3(BJ)": 11.8, "rev-vdW-DF2": null, "RPBE": 11.7}}]}]}, "notes": ["Where two minima follow each other on the path, the saddle between them wasn't located. They can differ in conformation or in bonding.", "A separate search over sites and conformers found no product of this equation alone that lies more than 0.05 eV below this path's.", "HSE06-D3(BJ)'s values, and any that build on them, are less sure for the saddle and the path's end, where r²SCAN+rVV10's gap is under 0.3 eV, since exact exchange on so few k-points can open a false gap.", "HSE06-D3(BJ)'s exact exchange is on VASP's coarser grid (PRECFOCK = Fast). "], "states": {"about": "All of these are r²SCAN+rVV10's, unless a key names another method. An atom's number is its place in the cell, and a bonded neighbour is any atom within about 1.3 times the sum of the covalent radii, which at a saddle can be a mere contact. Energies count from the surface before the step, with any arriving gas far away. An imaginary wavenumber is from DFT's curvature along a direction that the optimiser's model gave, so its size is roughly a lower limit. Stiff vibrations are the harmonic ones above 1300 cm⁻¹, of the atoms around the reacting bonds alone. A slab's gap and edges are those of the whole thin slab at its k-points, surface states and underside included, so they aren't the material's own. Where a molecule has no bound empty level, its LUMO is a state of its box. The dipole is the whole cell's, and is positive where its positive end is on top. Bader's charges are from VASP's smooth valence density, in basins that critic2 found, and in tests lay up to 0.23 e from those of our DFT code (about 6% of Si's, and 10% of H's). ", "in_order": [{"state": "the surface before the step", "is": "a minimum", "stiff_vibrations_per_cm": [1332, 1387, 1392], "bonded_neighbours_Å": {"B8": "N28 1.44, N34 1.44, N33 1.44", "N27": "B1 1.44, B2 1.44, B7 1.44"}, "bader_charges_e": {"B8": 2.26, "N27": -2.26}, "gap_eV": {"r²SCAN+rVV10": 5.59, "HSE06-D3(BJ)": 6.08}, "band_edges_from_the_vacuum_eV": {"r²SCAN+rVV10": {"highest_filled": -6.42, "lowest_empty": -0.83}, "HSE06-D3(BJ)": {"highest_filled": -7.01, "lowest_empty": -0.93}}, "dipole_e_Å": 0.0}, {"state": "the arriving gas", "is": "a molecule of WF₆", "lengths_Å": {"W51–F52": 1.84}, "bonded_neighbours_Å": {"W51": "F52 1.84, F53 1.84, F56 1.84, F55 1.84, F54 1.84, F57 1.84", "F52": "W51 1.84"}, "bader_charges_e": {"W51": 3.44, "F52": -0.57}, "homo_lumo_gap_eV": {"r²SCAN+rVV10": 5.91, "HSE06-D3(BJ)": 7.31}}, {"state": "the path's start", "is": "a minimum", "energy_eV": -0.26, "lengths_Å": {"W51–N27": 3.99, "F52–B8": 3.44, "W51–F52": 1.84}}, {"state": "intermediate 1", "is": "a minimum", "energy_eV": -0.27, "lengths_Å": {"W51–N27": 3.95, "F52–B8": 3.29, "W51–F52": 1.84}, "stiff_vibrations_per_cm": [1331, 1385, 1390], "bonded_neighbours_Å": {"B8": "N34 1.44, N28 1.44, N33 1.44", "N27": "B7 1.44, B2 1.44, B1 1.44", "W51": "F54 1.84, F55 1.84, F56 1.84, F53 1.84, F57 1.84, F52 1.84", "F52": "W51 1.84"}, "bader_charges_e": {"B8": 2.26, "N27": -2.26, "W51": 3.44, "F52": -0.58, "sum over the atoms from the gas": -0.03}, "gap_eV": {"r²SCAN+rVV10": 1.15, "HSE06-D3(BJ)": 1.98}, "dipole_e_Å": 0.0}, {"state": "the saddle", "is": "a saddle", "energy_eV": 2.59, "lengths_Å": {"W51–N27": 2.17, "F52–B8": 1.46, "W51–F52": 3.01}, "angles_deg": {"F52–W51–N27": 74, "W51–F52–B8": 106}, "stiff_vibrations_per_cm": [1387, 1418], "bonded_neighbours_Å": {"B8": "F52 1.46, N34 1.51, N28 1.53, N33 1.53", "N27": "B1 1.55, B2 1.57, B7 1.57, W51 2.17", "W51": "F54 1.83, F55 1.83, F56 1.84, F53 1.85, F57 1.85, N27 2.17", "F52": "B8 1.46"}, "bader_charges_e": {"B8": 2.34, "N27": -2.11, "W51": 3.32, "F52": -0.84, "sum over the atoms from the gas": -0.34}, "gap_eV": {"r²SCAN+rVV10": 0.26, "HSE06-D3(BJ)": 0.87}, "dipole_e_Å": -0.16}, {"state": "the path's end", "is": "a minimum", "energy_eV": 2.58, "lengths_Å": {"W51–N27": 2.16, "F52–B8": 1.44, "W51–F52": 3.28}, "stiff_vibrations_per_cm": [1385, 1414], "bonded_neighbours_Å": {"B8": "F52 1.44, N34 1.52, N28 1.54, N33 1.54", "N27": "B1 1.56, B7 1.58, B2 1.58, W51 2.16", "W51": "F54 1.82, F55 1.82, F56 1.84, F53 1.84, F57 1.84, N27 2.16", "F52": "B8 1.44"}, "bader_charges_e": {"B8": 2.35, "N27": -2.1, "W51": 3.33, "F52": -0.86, "sum over the atoms from the gas": -0.33}, "gap_eV": {"r²SCAN+rVV10": 0.19, "HSE06-D3(BJ)": 0.78}, "dipole_e_Å": -0.12}]}, "structures": {"about": "Positions in Å of the reacting groups and the atoms that hold them, with the vacuum along +z. The slab is periodic in its plane, so two bonded atoms may be printed a cell apart. The minima and saddles are r²SCAN+rVV10's.", "the path's start": "B1 0.00 1.44 6.03; B2 -1.25 3.61 6.04; B7 1.25 3.61 6.04; B8 0.00 5.78 6.05; N27 0.00 2.89 6.03; N28 -1.25 5.05 6.03; N33 1.25 5.05 6.06; N34 0.00 7.22 6.07; W51 -0.03 2.76 10.02; F52 -0.75 4.07 8.95; F53 0.67 1.46 11.11; F54 1.48 2.70 8.97; F55 -1.54 2.81 11.07; F56 0.75 4.05 11.07; F57 -0.82 1.46 8.98", "the saddle": "B1 0.00 1.44 6.03; B2 -1.30 3.70 6.08; B7 1.30 3.70 6.07; B8 0.00 5.84 6.40; N27 0.00 2.92 6.50; N28 -1.26 5.08 5.98; N33 1.26 5.08 5.98; N34 0.00 7.28 5.95; W51 0.00 2.92 8.67; F52 0.00 5.82 7.86; F53 -1.21 1.52 8.58; F54 1.49 3.97 8.77; F55 -1.48 3.98 8.78; F56 0.00 2.83 10.51; F57 1.21 1.52 8.58", "the path's end": "B1 0.00 1.44 6.03; B2 -1.30 3.70 6.13; B7 1.30 3.70 6.13; B8 0.00 5.87 6.45; N27 0.00 2.91 6.55; N28 -1.26 5.09 6.06; N33 1.26 5.09 6.05; N34 0.00 7.29 5.90; W51 0.00 2.79 8.70; F52 0.00 5.97 7.89; F53 -1.25 1.44 8.57; F54 1.39 3.97 8.82; F55 -1.39 3.96 8.82; F56 0.01 2.62 10.53; F57 1.25 1.44 8.57"}, "run_times": ["search for the step's paths with the learned potential PET-MAD and D3(BJ) (57 atoms): 1,160 s on 16 vCPUs (AMD EPYC).", "first guesses at the step's saddles with the learned potential PET-MAD and D3(BJ) (57 atoms): 215 s on 16 vCPUs (AMD EPYC).", "searches for saddles and their ends with a learned potential, and not DFT, 3 runs (57 atoms): 28 to 123 s each on one shared H100.", "turning groups about their bonds, with no energies: 3 s on 4 vCPUs (AMD EPYC).", "relaxations with a learned potential, and not DFT, 2 runs (57 atoms): 18 to 30 s each on one shared H100.", "checks of the proposed structures with the learned potential PET-MAD and D3(BJ) (57 atoms): 35 s on 8 vCPUs (Intel Xeon).", "r²SCAN+rVV10 relaxation in VASP, with the learned potential PET-MAD choosing the steps, 7 runs (50 to 57 atoms): 223 to 4,063 s each on 32 vCPUs (AMD EPYC, Intel Xeon).", "r²SCAN+rVV10 single point in VASP, after a rough start in RPBE, 11 runs (50 to 57 atoms): 153 to 3,049 s each on 32 vCPUs (AMD EPYC, Intel Xeon).", "r²SCAN+rVV10 relaxation of a molecule in VASP, with the learned potential PET-MAD choosing the steps (7 atoms): 1,359 s on 8 vCPUs (AMD EPYC).", "r²SCAN+rVV10 single point of a molecule in VASP, after a rough start in RPBE (7 atoms): 162 s on 8 vCPUs (AMD EPYC).", "r²SCAN+rVV10 search for saddles and their ends in VASP, with the learned potential PET-MAD choosing the steps (57 atoms): 29,164 s on 32 vCPUs (AMD EPYC).", "search for the lowest product with the learned potential PET-MAD and D3(BJ) (57 atoms): 223 s on 16 vCPUs (AMD EPYC).", "rev-vdW-DF2 single point of a molecule in VASP, after a rough start in RPBE (7 atoms): 128 s on 8 vCPUs (AMD EPYC).", "RPBE single point of a molecule in VASP, after a rough start in RPBE (7 atoms): 72 s on 8 vCPUs (AMD EPYC).", "HSE06-D3(BJ) single point of a molecule in VASP, after a rough start in RPBE (7 atoms): 55 s on 8 vCPUs (AMD EPYC).", "rev-vdW-DF2 single point in VASP, after a rough start in RPBE, 4 runs (50 to 57 atoms): 97 to 1,249 s each on 16 vCPUs (AMD EPYC, Intel Xeon).", "RPBE single point in VASP, after a rough start in RPBE, 4 runs (50 to 57 atoms): 64 to 626 s each on 16 vCPUs (AMD EPYC, Intel Xeon).", "HSE06-D3(BJ) single point in VASP, after a rough start in RPBE, 4 runs (50 to 57 atoms): 105 to 1,389 s each on 32 vCPUs (AMD EPYC, Intel Xeon).", "r²SCAN+rVV10 force constants by finite differences in VASP, 4 runs (50 to 57 atoms): 1,523 to 4,046 s each on 32 vCPUs (AMD EPYC, Intel Xeon).", "r²SCAN+rVV10 force constants by finite differences in VASP (7 atoms): 1,571 s on 8 vCPUs (AMD EPYC)."]}